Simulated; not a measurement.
{"formula": "Mn2Fe2NiIrGa2", "space_group": "P-4m2", "property": "altermagnetism and spin splitting", "method": {"name": "r²SCAN", "program": "dft", "known_error": "Its classing of a given order agreed with a second analysis for all 137 antiferromagnets in our tests, so it is as sure as the calculated order and structure."}, "notes": ["The values leave out spin–orbit coupling.", "The remaining notes are on the crystal's structure and ground state.", "r²SCAN puts the magnetic metals Cr, Fe and Co too low in energy beside many of their compounds, so one that has been made can seem unstable, most of all where that element is among its competing phases.", "r²SCAN can give a metal moments that are too large, or that the real one lacks, and can choose the wrong order."], "caution": "The crystal's structure or ground state is in some doubt; see the notes after the results.", "values": {"is_altermagnet": false, "largest_spin_moment_within_a_sphere_μB": 3.35}, "structure": {"cell": {"a": 4.05, "c": 6.165}, "sites": [["Mn", "2g", 0, 0.5, 0.2344], ["Fe", "1a", 0, 0, 0], ["Fe", "1c", 0.5, 0.5, 0.5], ["Ni", "1b", 0.5, 0.5, 0], ["Ir", "1d", 0, 0, 0.5], ["Ga", "2g", 0, 0.5, 0.7698]], "relaxed_in": "r²SCAN", "starting_structure": "a calculated one from the Open Quantum Materials Database"}, "ground_state": {"method": "r²SCAN", "program": "dft", "energy_above_hull_meV_per_atom": 92, "magnetic_order": "antiferromagnetic"}, "notes_on_the_results": {"notes": ["In the calculated order, spins are parallel out to 2.49 Å, and opposed in half of the Fe2–Mn pairs at 2.60 Å and in none of the Fe1–Ni pairs at 2.86 Å. An element's sites are numbered as they come in the structure. The real crystal's pattern can be another.", "It isn't an altermagnet, since a translation takes one spin's atoms to the other's, which makes the two spins' bands the same at every k-point. None of the orders that were searched is one.", "The remaining notes are on the crystal's structure and ground state.", "In its magnetic order, a distortion strains the crystal by up to 0.4% and shifts atoms by up to 0.03 Å, which is averaged out in the structure that is given."]}}